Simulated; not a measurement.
{"property": "migration barrier of a dopant or an impurity", "host": "CaF2", "host_structure": "fluorite-type", "guest": "Ge", "defect": "interstitial Ge", "charge": 0, "unpaired_electrons": 0, "choice_of_charge": "A rough first look in r²SCAN tried the charges +4, +2 and 0. This one was taken as the lowest of those over part of the gap. It needn't be the stable one at a given Fermi level.", "definition": "The highest point of the lowest path that was found on which the guest can travel without end in at least one direction, counted from the defect's lowest form (a form is a relaxed local minimum), at a fixed charge and spin. As for diffusion in equilibrium, the path needn't pass through that form, though a guest that starts there has to get out of it first. The guest may take a host atom's site while that atom stays beside it (within 3.3 Å for the lowest form, unless the path has a lower one, and about 4.7 Å on the way, or 0.3 Å more in the larger cell). It leaves out the energy to form the defect, and any trapping at others.", "method": "Plane-wave PAW DFT in our DFT code, on the host's r²SCAN lattice, with the supercell fixed and all atoms free. Forms were relaxed from many starts and joined by climbing-image elastic bands, in r²SCAN at 420 eV, in 81 sites with one mean-value k-point. The search then went on from its low forms and hops in 324 sites with the Γ point. In all it took 120 relaxations and 102 bands in r²SCAN. r²SCAN's barrier is from single points on the deciding structures, at 520 eV with one mean-value k-point. HSE06's adds to each of those the change from r²SCAN to HSE06 in the 81-site cell, where both relaxed the forms and the bands. HSE06 had no search of its own. The barrier has no spin polarisation. Single points at 420 eV, with the searches' k-points, then tested the lowest form and the highest saddle against r²SCAN's triplet and, if that lay under 2.5 eV above, against a start with opposite spins. Warnings about magnetism can come from those. There is no zero-point, thermal, spin–orbit or added dispersion term.", "known_errors": "Against measured barriers of interstitials, r²SCAN missed 13 in covalent semiconductors, mostly silicon, by 0.11 eV on average (at worst 0.75 too low); 5 of H, Li and He in TiO₂, SnO₂ and In₂O₃ by 0.42 eV on average (at worst 1.15 too low); and 10 loosely measured ones, most in nitrides, by 0.43 eV on average (at worst 1.15 too low). HSE06 did about as well. None was of a halogen or in HfO₂, ZrO₂ or Al₂O₃, and a measured barrier can include trapping or be along a harder direction. The search can miss a lower form or path. A second one, with other random starts and twice the effort, moved 3 of 97 barriers by over 0.1 eV. VASP, on the same structures, came within 0.02 eV of 18 r²SCAN barriers of closed-shell defects in hosts with a gap, on average, and 0.11 at worst.", "migration_barrier_eV": {"r2SCAN": 0.84, "HSE06": 0.89}, "r2SCAN_barrier_is_for_travel": "in all three dimensions", "directions": {"about": "These are r²SCAN's as relaxed, and those by extent count from form A. Directions and planes are in the conventional cell, and stand for their equivalents, which together may span more dimensions than one path does. All but the lowest had a lighter search, and so are upper bounds.", "r2SCAN_barriers_by_extent_of_travel_eV": {"in all three dimensions": 0.84}}, "path": {"about": "Structures and energies here are r²SCAN's as relaxed, before the final single points, and energies count from form A. A letter stands for all of a form's copies by symmetry, and a hop may be taken either way. Up to five of the lowest forms are listed, with those on the path. Other atoms than those named may lie well off their sites.", "forms": {"A": {"r2SCAN_energy_eV": 0.0, "is": "Ge between the sites. Nearest to the guest are 4 F at 2.20 to 2.23 Å and 1 Ca at 2.72 Å."}, "B": {"r2SCAN_energy_eV": 0.38, "is": "Ge between the sites. Nearest to the guest are 3 F at 2.06 to 2.31 Å."}, "C": {"r2SCAN_energy_eV": 0.58, "is": "Ge between the sites, with a displaced F atom 2.2 Å from it. Nearest to the guest are 4 F at 2.25 to 2.31 Å and 1 Ca at 2.63 Å."}, "D": {"r2SCAN_energy_eV": 0.6, "is": "Ge 1.0 Å from a site of Ca, with a displaced Ca atom 2.9 Å from it. Nearest to the guest are 2 F at 2.03 to 2.07 Å."}, "E": {"r2SCAN_energy_eV": 0.68, "is": "Ge between the sites, with a displaced F atom 1.9 Å from it. Nearest to the guest are 1 F at 1.90 Å and 2 F at 2.23 Å."}}, "hops": [{"hop": 1, "between": ["A", "E"], "largest_moves": "F by 2.5 Å, Ca by 2.1 Å and Ge by 1.5 Å", "r2SCAN_energies_along_it_eV": [0.0, 0.26, 0.47, 0.67, 0.84, 0.73, 0.7, 0.73, 0.71, 0.68], "is_the_highest": true}, {"hop": 2, "between": ["A", "B"], "largest_moves": "F by 1.6 Å and Ge by 1.1 Å", "r2SCAN_energies_along_it_eV": [0.0, 0.09, 0.31, 0.48, 0.54, 0.46, 0.38]}, {"hop": 3, "between": ["B", "B"], "largest_moves": "F by 1.9 Å, F by 1.8 Å and Ge by 0.9 Å", "r2SCAN_energies_along_it_eV": [0.38, 0.46, 0.51, 0.52, 0.53, 0.51, 0.38]}], "a_sequence_of_hops_that_repeats": [1, 1, 2, 3, 2], "at_the_highest_saddle": "Nearest to the guest are 2 F at 1.94 to 2.00 Å."}, "r2SCAN_as_relaxed_by_sites_in_the_supercell_eV": {"81": 0.97, "324": 0.84, "81, for the larger cell's form and saddle": 0.97}, "structures": {"about": "The cells are the host's r²SCAN ones. The atoms are those within 4.5 Å of the guest, in Å from it, as r²SCAN relaxed them. The saddle needn't lie beside the lowest form.", "space_group": "Fm-3m (225)", "conventional_cell_ang": [[5.439, 0.0, 0.0], [0.0, 5.439, 0.0], [0.0, 0.0, 5.439]], "supercell_ang": [[0.0, 0.0, 16.316], [16.316, 0.0, 0.0], [0.0, 16.316, 0.0]], "lowest_form": ["Ge 0.00 0.00 0.00", "F -1.56 -1.56 -0.03", "F -1.56 1.56 -0.03", "F 1.57 -1.57 -0.02", "F 1.57 1.57 -0.02", "Ca 0.00 0.00 -2.72", "Ca 2.78 0.00 1.28", "Ca 0.00 2.78 1.29", "Ca 0.00 -2.78 1.29", "Ca -2.78 0.00 1.29", "F -1.41 -1.41 2.65", "F -1.41 1.42 2.65", "F 1.41 -1.41 2.66", "F 1.41 1.42 2.66", "F -1.50 -1.50 -3.05", "F -1.50 1.51 -3.05", "F 1.51 -1.50 -3.05", "F 1.51 1.51 -3.06", "Ca 0.00 0.00 3.86", "Ca -2.77 -2.77 -1.53", "Ca -2.77 2.77 -1.53", "Ca 2.77 -2.77 -1.53", "Ca 2.77 2.77 -1.53", "F -1.36 -4.14 -0.17", "F -4.14 -1.36 -0.17", "F -1.36 4.14 -0.17", "F -4.14 1.36 -0.17", "F 4.14 -1.36 -0.17", "F 1.36 -4.14 -0.17", "F 4.14 1.36 -0.17", "F 1.36 4.15 -0.17"], "highest_saddle": ["Ge 0.00 0.00 0.00", "F 0.16 -1.04 -1.64", "F 1.86 0.47 -0.56", "Ca 0.53 -2.22 1.25", "F -1.14 0.28 2.44", "Ca 0.41 1.80 -2.05", "F 1.82 0.05 2.34", "F -1.03 -2.78 -0.28", "Ca -2.35 1.65 0.97", "Ca -2.29 -1.23 -1.89", "F -1.01 3.06 -0.51", "F 1.93 -2.69 -0.36", "F -1.05 0.35 -3.25", "F -3.48 0.16 -0.43", "F 1.75 3.01 -0.49", "Ca 3.17 1.54 0.98", "F 1.80 0.29 -3.23", "Ca 3.09 -1.17 -1.80", "F -0.94 2.94 2.27", "F -1.08 -2.76 2.57", "Ca 0.41 1.47 3.63", "F 1.77 2.84 2.27", "F -1.01 -2.62 -3.20", "Ca 0.40 -3.89 -1.81", "F 2.04 -2.85 2.62", "Ca 0.40 4.27 0.90", "F -3.74 0.19 2.29", "F 1.79 -2.55 -3.14", "F -3.67 -2.55 -0.44"]}, "warnings_in_any_run_including_those_set_aside": {"cutoff_below_recommended": "The cutoff of 420 eV is below the recommended 500 eV.", "barrier_in_doubt": "The path is highest at an end point, so it has no barrier, to the accuracy of force_tolerance.", "neb_end_point": "The last end point has a residual force of 0.22 eV/Å, so the barrier from this end point is underestimated.", "lost_moment": "An atom or the cell lost its initial magnetic moment."}, "run_times": ["a first look at one charge, with several r²SCAN relaxations side by side, in our DFT code (82 atoms): 109 s on 16 vCPUs (AMD EPYC).", "a stretch of the search, which is many r²SCAN relaxations and elastic bands, in our DFT code, 6 runs (82 to 325 atoms): 3,184 to 7,657 s each on 16 vCPUs (AMD EPYC).", "r²SCAN single point, in our DFT code, 2 runs (82 atoms): 19 to 26 s each on 16 vCPUs (AMD EPYC).", "r²SCAN single point, at the higher cutoff and on the finer mesh, in our DFT code, 4 runs (325 atoms): 150 to 184 s each on 16 vCPUs (AMD EPYC).", "relaxations in r²SCAN and then in HSE06, in our DFT code (82 atoms): 70 s on 16 vCPUs (AMD EPYC).", "elastic bands in r²SCAN and then in HSE06, with their ends' relaxations, in our DFT code, 3 runs (82 atoms): 353 to 662 s each on 16 vCPUs (AMD EPYC).", "HSE06 single point, in our DFT code (82 atoms): 79 s on 16 vCPUs (AMD EPYC).", "r²SCAN single points that test a closed shell against spin-polarised states, in our DFT code (325 atoms): 673 s on 16 vCPUs (AMD EPYC).", "r²SCAN and HSE06 single points that test a closed shell against spin-polarised states, in our DFT code, 2 runs (82 atoms): 409 to 445 s each on 16 vCPUs (AMD EPYC)."]}